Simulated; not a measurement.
{"formula": "BaIr2GeB", "space_group": "I4mm", "property": "relaxed structure and formation energy", "method": {"name": "r²SCAN", "program": "our DFT code", "known_error": "On alloys and other crystals with few anions or none in our tests, it missed measured formation enthalpies by 0.05 eV per atom and volumes by 1.5% on average. Its competing phases and elements may have used any of our builds. Put on one zero, their energies agreed within 0.13 meV per atom in nine of ten, but about one magnetic run in fifty ended in another state."}, "notes": ["A learned potential took the relaxation's first steps, and DFT finished it. No distortion of lower symmetry was looked for, except any that an order of spins or orbitals brings, so the crystal may be unstable against one.", "The values with spin–orbit coupling rest on a further run, with no atom moved. All the others leave it out. In our tests on six compounds, our DFT code and VASP differed by 0.01 eV per atom on average in the coupling's effect on the formation energy.", "The hull is built from a list of measured and predicted phases of these elements, in the same method. Most of those were relaxed by a learned potential and then loosely by DFT, which in a few left the potential's cell as it was.", "In our tests the cohesive energies of 22 transition metals missed by 0.4 eV per atom on average, and a compound carries its elements' errors in proportion.", "The states at the Fermi level are averaged over about 0.1 eV.", "Our list of phases has no other structure of this formula, so none was compared."], "structure": {"cell": {"a": 4.029, "c": 12.04}, "sites": [["Ba", "2a", 0, 0, 0], ["Ir", "4b", 0, 0.5, 0.2328], ["Ge", "2a", 0, 0, 0.3495], ["B", "2a", 0, 0, 0.6789]], "relaxed_in": "r²SCAN", "before_relaxation": {"source": "a calculated one from the Open Quantum Materials Database", "space_group": "I4mm", "cell": {"a": 4.054, "c": 12.101}, "sites": [["Ba", "2a", 0, 0, 0], ["Ir", "4b", 0, 0.5, 0.2318], ["Ge", "2a", 0, 0, 0.3504], ["B", "2a", 0, 0, 0.6779]]}}, "values": {"formation_energy_eV_per_atom": -0.629, "energy_above_hull_meV_per_atom": 23, "cohesive_energy_eV_per_atom": 5.9, "band_gap_eV": 0.0, "states_at_fermi_level_per_eV_per_atom": 0.54, "unenhanced_sommerfeld_coefficient_mJ_per_K2_per_mol_of_atoms": 1.27, "density_g_per_cm3": 10.28, "volume_Å3_per_atom": 19.55, "magnetic_order": "none", "formation_energy_with_spin_orbit_eV_per_atom": -0.612, "band_gap_with_spin_orbit_eV": 0.0, "states_at_fermi_level_with_spin_orbit_per_eV_per_atom": 0.55, "dimensions_of_bonding": 3, "is_polar": true, "nearest_neighbours_Å": {"Ir–B": 2.12, "Ir–Ge": 2.46, "Ba–Ge": 3.38}, "neighbours": {"Ba": "4 Ge at 3.38 Å, 8 Ir (4 at 3.45 and 4 at 3.80 Å), 5 B (4 at 3.57 and 1 at 3.87 Å) and 4 Ba at 4.03 Å", "Ir": "2 B at 2.12 Å (144° apart), 2 Ge at 2.46 Å, 4 Ir at 2.85 Å and 2 Ba at 3.45 Å", "Ge": "4 Ir at 2.46 Å and 4 Ba at 3.38 Å", "B": "4 Ir at 2.12 Å and 4 Ba at 3.57 Å"}, "lowest_mixture_of_other_formulas": [{"formula": "BaIr2B2", "space_group": "I4/mmm", "share_of_atoms": 0.5, "formation_energy_eV_per_atom": -0.604, "structure_is_from": "the Materials Project"}, {"formula": "BaIr2Ge2", "space_group": "P2_1/c", "share_of_atoms": 0.5, "formation_energy_eV_per_atom": -0.701, "structure_is_by_analogy": true}], "energy_above_that_mixture_meV_per_atom": 23}, "notes_on_the_results": {"notes": ["The formation energy is relative to bcc Ba, fcc Ir, diamond Ge and α-rhombohedral B.", "The relaxed crystal is itself among the listed phases, one from OQMD.", "No lower state came from starting with parallel or opposed spins."]}, "run_times": {"relaxation_and_ground_state": ["The learned potential PET-MAD, first guess at the structure, which DFT may not use (5 atoms): 12 s on 4 vCPUs (AMD EPYC).", "Our DFT code, r²SCAN single point, 11 runs: from 6 s (5 atoms, 100 k-points, spin-polarised) to 29 s (10 atoms, 144 k-points, spin-polarised, light settings) on 4 vCPUs, summing to 3.1 min.", "Our DFT code, r²SCAN relaxation (5 atoms, 400 k-points, 6 steps): 35 s on 4 vCPUs (Intel Xeon).", "Our DFT code, r²SCAN single point with band energies (5 atoms, 512 k-points, bands at 187 k-points): 26 s on 4 vCPUs (AMD EPYC).", "Our DFT code, r²SCAN single point with density of states (5 atoms, 243 k-points, 1,944-point k-mesh for the density of states): 18 s on 4 vCPUs (AMD EPYC).", "Our DFT code, r²SCAN+SOC single point with density of states (5 atoms, 243 k-points, 1,944-point k-mesh for the density of states): 14 s on 16 vCPUs (AMD EPYC).", "Together these used 22 vCPU-minutes."]}}